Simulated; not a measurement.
{"formula": "MnI2", "space_group": "P-3m1", "property": "the gap and the moments in HISS, a hybrid with two range separations", "method": {"name": "a middle-range hybrid, starting from the crystal as relaxed in r²SCAN+U+rVV10 (U = 1.7 eV on Mn)", "program": "dft", "run_in": "HISS", "in_general": "HISS has exact exchange only at middle range (Lucero et al., 2012). Spin–orbit coupling and zero-point motion are left out. Allowing for those, in our tests it usually beat HSE06 in main-group semiconductors above 1.5 eV (tetrahedral ones mostly within 0.3), copper and silver halides, and wide-gap ionic crystals, though there it stays too narrow. Narrower gaps were too wide, and transition-metal oxides' by up to 3 eV. The DFT code gives the levels and the moments, and our own scripts find the band edges among them.", "caveats": ["Spin–orbit coupling, which is left out, may narrow this gap. In our tests on 207 iodides, pooled over methods from PBE and r²SCAN to hybrids and G₀W₀, it took 0.2 eV off the gap in the median, and up to 0.5.", "The authors of HISS fitted its three parameters partly to the band gaps of a small set of solids, and this crystal may have been among them."]}, "structure": {"cell": {"a": 4.144, "c": 6.843}, "sites": [["Mn", "1a", 0, 0, 0], ["I", "2d", "1/3", "2/3", 0.2438]], "relaxed_in": "r²SCAN+U+rVV10 (U = 1.7 eV on Mn)", "starting_structure": "a calculated one from the Materials Project"}, "values": {"band_gap_by_HISS_in_eV": 3.91, "excess_of_the_least_direct_gap_over_the_band_gap_by_HISS_in_eV": 0.26}, "notes_on_the_results": {"notes": ["The DFT code calculated the crystal as relaxed in r²SCAN+U+rVV10, with no atom moved and in its magnetic order, in HISS, which has exact exchange only at middle range, on PBE: at most 36%, where two electrons are 0.8 Å apart, and none where they meet or are far apart.", "Band gap (HISS): 3.91 eV, indirect. The least direct gap is 4.17 eV. That is in the zone of the magnetic cell, which is twice as large as the crystal's primitive cell and folds its bands. Spin–orbit coupling, which is left out, may narrow this gap. In our tests on 207 iodides, pooled over methods from PBE and r²SCAN to hybrids and G₀W₀, it took 0.2 eV off the gap in the median, and up to 0.5. r²SCAN+U+rVV10's own gap is 2.82 eV, and its least direct gap is 3.05 eV.", "Moments in HISS: Mn 4.67 (4.63 before) μB, with a net moment of 0.00 μB per formula unit."]}, "run_times": {"this_calculation": ["HISS single point with band energies (6 atoms, 50 k-points, bands at 3 k-points, spin-polarised): 61 s on 16 vCPUs (AMD EPYC)."]}}